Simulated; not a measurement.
{"formula": "In2Te2S", "space_group": "Imm2", "property": "orbital make-up of the electronic states", "method": {"name": "r²SCAN+rVV10, with Löwdin's projections of the states", "program": "our DFT code", "known_error": "In our tests on 61 crystals, our DFT code and VASP agreed within 0.05 eV on a centre and 1 point on a share nine times in ten, but another choice of orbitals often changes a share by 10 to 60% of itself, and typically moves a centre by 0.1 eV, or by 0.3 for an early metal's d and 0.7 for a metal's p."}, "notes": ["Our DFT code projects the states on free atoms' orbitals, made orthogonal by Löwdin's method, and our own script averages over energy, so counts and shares are approximate.", "A shell's centre is the mean energy of the middle 80% of its filled states, over all its element's atoms, and its marks are the means around their 10% and 90% points. Its count includes its share of the bonds, so a formally empty shell has one too.", "Energies are from the valence-band top, and states are counted down to −17 eV. A shell may have gaps between its marks, so its centre is a mean and needn't be a level. Weight in a distant band can pull a mark far out, and the centre too.", "The shares of the highest filled and the lowest empty state are means over any states that are degenerate with them. Those within 0.3 eV can differ, since a flatter band nearby can outweigh that state.", "The rest of the states lies in shells that aren't named, such as most elements' outer s, or in no orbital, as between the atoms.", "These states are calculated without spin–orbit coupling, which would split In 5p and Te 5p.", "The remaining notes are on the crystal's structure and ground state.", "The gap in r²SCAN+rVV10 is typically 20 to 30% too narrow, by our tests.", "With spin–orbit coupling a gap in r²SCAN+rVV10 is usually too narrow, so it needn't be nearer the real one than the gap without."], "structure": {"cell": {"a": 4.362, "b": 12.73, "c": 5.889}, "sites": [["In", "4d", 0, 0.1507, 0], ["Te", "4d", 0, 0.3532, 0.1906], ["S", "2a", 0, 0, 0.2505]], "relaxed_in": "r²SCAN+rVV10", "starting_structure": "a calculated one, made by putting other elements into a structure from the Materials Project or the Crystallography Open Database and relaxing it with the learned potential PET-OMat"}, "values": {"filled_shells": {"In 5s": {"electrons_per_atom": 1.1, "centre_eV": -5.8, "lower_mark_eV": -11.5, "upper_mark_eV": -3.6}, "In 5p": {"electrons_per_atom": 1.7, "centre_eV": null, "lower_mark_eV": null, "upper_mark_eV": -1.2}, "Te 5s": {"electrons_per_atom": 1.7, "centre_eV": -10.6, "lower_mark_eV": -11.6, "upper_mark_eV": -6.6}, "Te 5p": {"electrons_per_atom": 4.3, "centre_eV": -2.12, "lower_mark_eV": -5.0, "upper_mark_eV": -0.6}, "S 3p": {"electrons_per_atom": 4.7, "centre_eV": -1.84, "lower_mark_eV": -4.6, "upper_mark_eV": -0.4}}, "shares_within_0.3_eV_of_the_valence_band_top_percent": {"Te 5p": 48, "S 3p": 46, "In 5p": 3, "Te 5s": 1, "the rest": 2}, "shares_within_0.3_eV_of_the_conduction_band_bottom_percent": {"In 5s": 41, "Te 5p": 32, "In 5p": 8, "S 3p": 7, "Te 5s": 5, "the rest": 8}, "shares_of_the_highest_filled_state_percent": {"Te 5p": 76, "S 3p": 16, "In 5p": 3, "Te 5s": 2, "the rest": 3}, "shares_of_the_lowest_empty_state_percent": {"In 5s": 47, "Te 5p": 27, "Te 5s": 11, "S 3p": 9, "In 5p": 1, "the rest": 6}}, "ground_state": {"method": "r²SCAN+rVV10", "program": "our DFT code", "energy_above_hull_meV_per_atom": 45, "magnetic_order": "none"}, "notes_on_the_results": {"notes": ["Part of In 5p lies far down, among the s bands, which pull its lower mark down to −11.3 eV, and can pull its centre too, which comes out at −4.38 eV, so neither is given as a value."]}, "run_times": {"this_property": ["Our DFT code, r²SCAN+rVV10 single point with density of states (5 atoms, 6×6×6 k-mesh, 14×14×14 k-mesh for the density of states): 25 s on 16 vCPUs (AMD EPYC)."]}}